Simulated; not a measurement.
{"formula": "Li3SbO4", "space_group": "P2/c", "property": "Seebeck coefficient against doping and temperature", "of": {"carriers": "electrons"}, "method": {"name": "Boltzmann equation at a constant relaxation time, on HSE06's bands with spin–orbit coupling, as our own script fitted them to its levels and r²SCAN's", "program": "The DFT code and BoltzTraP2 26.3.1", "known_error": "In our only tests with gaps over 1 eV in r²SCAN, on three oxides and TiCoSb, whose gaps reach 2.2 eV, it fell short of all 14 measured coefficients, typically by a third."}, "notes": ["BoltzTraP2 interpolated the bands from 327 k-points that symmetry leaves distinct, and misses further points near the edges by about 1 meV.", "Each mass is that of one parabolic band with as many electrons and the same conductivity or Seebeck coefficient.", "The values without an axis are for grains of all orientations side by side. In so low a symmetry the axes are the conductivity's principal ones, which are found anew at each doping and temperature.", "While one sign of carrier conducts, the coefficient depends on how the relaxation time changes with energy, and not on its length. The second set of values has scattering in proportion to the density of states, which in doped crystals missed measurements by more, nearly always falling short, and sometimes had the wrong sign.", "The highest power factor is sought among the dopings of 10¹⁷ to 10²¹ per cm³ that give the coefficient the carriers' own sign, and leave the Fermi level within 0.5 eV of the gap.", "Doping only moves the Fermi level in the static crystal's bands, which is crude at 10²¹ per cm³. Phonon drag and polarons are left out, and whether the crystal can be so doped or so heated isn't calculated.", "The remaining notes are on the crystal's structure and ground state.", "The gap in r²SCAN is typically 20 to 30% too narrow, by our tests."], "caution": "Some of these results are doubtful; see the notes after them.", "values": {"net_doping_per_cm3": [1e+18, 1e+19, 1e+20, 1e+21], "seebeck_coefficient_microvolt_per_K": {"300 K": [-420, -228, -77, null], "600 K": [-511, -315, -138, null], "900 K": [-566, -369, -183, null]}, "seebeck_coefficient_with_scattering_by_density_of_states_microvolt_per_K": {"300 K": [-369, -183, -49, null], "600 K": [-460, -265, -95, null], "900 K": [-511, -315, -132, null]}, "seebeck_coefficient_by_axis_microvolt_per_K": {"best conducting": {"300 K": [-420, -229, -78, null], "600 K": [-512, -316, -139, null], "900 K": [-568, -371, -185, null]}, "second": {"300 K": [-420, -228, -77, null], "600 K": [-511, -315, -137, null], "900 K": [-565, -368, -181, null]}, "third": {"300 K": [-420, -228, -77, null], "600 K": [-511, -315, -137, null], "900 K": [-564, -368, -181, null]}}, "conductivity_over_relaxation_time_1e18_per_ohm_m_s": {"300 K": [0.049, 0.48, 4.6, null], "600 K": [0.046, 0.46, 4.4, null], "900 K": [0.044, 0.44, 4.2, null]}, "conductivity_over_relaxation_time_by_axis_1e18_per_ohm_m_s": {"best conducting": {"300 K": [0.053, 0.53, 5.0, null], "600 K": [0.051, 0.5, 4.9, null], "900 K": [0.049, 0.48, 4.7, null]}, "second": {"300 K": [0.052, 0.51, 4.9, null], "600 K": [0.049, 0.49, 4.7, null], "900 K": [0.047, 0.47, 4.5, null]}, "third": {"300 K": [0.041, 0.41, 3.9, null], "600 K": [0.039, 0.39, 3.7, null], "900 K": [0.037, 0.37, 3.6, null]}}, "fermi_level_above_the_conduction_band_bottom_eV": {"300 K": [-0.06, 0.01, 0.13, null], "600 K": [-0.18, -0.05, 0.11, null], "900 K": [-0.32, -0.13, 0.08, null]}, "conductivity_mass_in_electron_masses": {"300 K": [0.58, 0.58, 0.62, null], "600 K": [0.61, 0.61, 0.64, null], "900 K": [0.64, 0.64, 0.66, null]}, "seebeck_mass_in_electron_masses": {"300 K": [0.57, 0.57, 0.58, null], "600 K": [0.57, 0.58, 0.58, null], "900 K": [0.58, 0.58, 0.59, null]}, "highest_power_factor_over_relaxation_time_1e10_W_per_m_K2_s": {"300 K": 3.1, "600 K": 8.4, "900 K": 15}, "doping_at_that_power_factor_per_cm3": {"300 K": 4e+19, "600 K": 1e+20, "900 K": 2e+20}, "seebeck_coefficient_at_that_power_factor_microvolt_per_K": {"300 K": -130, "600 K": -135, "900 K": -140}, "gap_of_these_bands_eV": 5.15}, "structure": {"cell": {"a": 5.113, "b": 6.079, "c": 5.113, "beta": 108.54}, "sites": [["Li", "2e", 0, 0.0709, 0.25], ["Li", "2e", 0, 0.6469, 0.25], ["Li", "2f", 0.5, 0.8891, 0.25], ["Sb", "2f", 0.5, 0.3555, 0.25], ["O", "4g", 0.255, 0.1386, 0.0227], ["O", "4g", 0.2762, 0.3977, 0.5061]], "relaxed_in": "r²SCAN", "starting_structure": "a measured one from the Crystallography Open Database"}, "ground_state": {"method": "r²SCAN", "program": "dft", "energy_above_hull_meV_per_atom": 0, "magnetic_order": "none"}, "notes_on_the_results": {"notes": ["The bands are r²SCAN's, corrected by a fit to HSE06's own levels at 44 k-points. Near the edges the fit misses a point that is left out of it by about 5 meV, on average.", "The bands have a gap of 5.15 eV, against a gap of 4.10 eV in r²SCAN with spin–orbit coupling.", "Within 0.3 eV of their bottom, the conduction bands have minima at Γ (one valley).", "A null Seebeck coefficient at one doping is where the Fermi level would lie over 0.5 eV beyond the gap, which wasn't calculated."]}, "run_times": {"this_property": ["r²SCAN+SOC single point with band energies, 6 runs (16 atoms, 60 k-points): from 7 s (bands at 5 k-points) to 26 s (bands at 138 k-points) on 16 vCPUs (AMD EPYC), summing to 89 s.", "Gaussian-process model of a hybrid's correction to the bands, 3 runs: 2 to 4 s each on 4 vCPUs (AMD EPYC), summing to 8 s.", "HSE06+SOC single point with band energies, 2 runs (16 atoms, 36 k-points, light settings): 39 s (bands at 12 k-points) and 45 s (bands at 18 k-points) on 16 vCPUs (AMD EPYC).", "BoltzTraP2, band interpolation and Boltzmann transport (16 atoms, 11 bands, 327 irreducible k-points): 9 s on 4 vCPUs (AMD EPYC).", "BoltzTraP2, band interpolation and search for valleys (16 atoms, 11 bands, 327 irreducible k-points): 5 s on 4 vCPUs (AMD EPYC).", "Together these used 48 vCPU-minutes."]}}